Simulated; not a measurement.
{"material": "amorphous Hf₅₄Si₂₄Ta₂₂ oxide", "family": "amorphous high-κ oxides", "design": {"base": "Hf", "second": "Si", "second_percent": 24, "third": "Ta", "third_percent": 22, "fourth": null, "fourth_percent": 0, "nitrogen": 0}, "nominal_atomic_percent": {"Hf": 17.36, "O": 67.85, "Si": 7.72, "Ta": 7.07}, "method": "One cell of this glass, which learned potentials quenched from the melt and DFT then relaxed. One cell's values scatter about the glass's. Springs kept the hot anions from pairing. So fast a quench leaves more disorder than a real glass has, and the composition may really crystallise or unmix. VASP then calculated the cells in r²SCAN+rVV10 at one k-point, without spin. A cell counts as relaxed if no force is over 0.15 eV/Å. A learned potential proposes how the ions follow a strain or a field, and directions in which it slides are pinned. That can leave one cell's modulus a fifth too high. The moduli are Voigt's averages, an upper bound. Neighbours are counted within 1.32 times the cation's usual distance to its three nearest anions, and their means are over the cations. The mean bond length averages each kind of bond's median. The formation energy is from the elements' crystals and molecules, whose runs had their own cutoff and k-meshes, with no correction. The electrons' responses are plain r²SCAN's. The spectrum is of independent electrons on a finer mesh, with the empty bands raised by HSE06's shift. Tauc's line is fitted where α is 30,000 to 200,000 per cm, and no gap is given where it ends well below the cells' lowest transitions. The index is at 633 nm, from ε∞ in a finite field, with that spectrum's dispersion.", "check_against_measurements": {"summary": "Against measurements on dense films and bulk glasses of oxides and oxynitrides, this method's mean error, and its root-mean-square error in a change, were: density 1% low and 5% (45 cases); Young's modulus 18% low and 21% (29 cases); index 1% high and 3% (34 cases); dielectric constant κ 3% low and 37% (76 cases); Tauc gap 13% low and 23% (31 cases, and 1 with no value). Over amorphous materials of all sorts, they were 1% high and 2% for 50 bond lengths, and 1% high and 13% for 53 coordination numbers. No formation energy or thermal conductivity was compared.", "properties": {"density": {"bar": "met", "least_change_taken_as_resolved": "12%"}, "Young's modulus": {"bar": "missed, with an error in a change of 21% (23% among films), against a bar of 11% and 64% for predicting no change", "least_change_taken_as_resolved": "26%"}, "refractive index": {"bar": "missed, with an error in a change of 4.1% among films, against a bar of 3.5% and 19% for predicting no change", "least_change_taken_as_resolved": "7%"}, "dielectric constant κ": {"bar": "missed, with an error in a change of 37% (45% among films), against a bar of 15% and 90% for predicting no change", "least_change_taken_as_resolved": "57%"}, "Tauc gap": {"bar": "missed, with an error in a change of 23%, against a bar of 9% and 39% for predicting no change", "least_change_taken_as_resolved": "26%"}, "mean bond length": {"bar": "missed, with an error in a change of 2.7% among films, against a bar of 2% and 22% for predicting no change", "least_change_taken_as_resolved": "4%"}, "mean coordination number": {"bar": "missed, with an error in a change of 13% (15% among films), against a bar of 10% and 69% for predicting no change", "least_change_taken_as_resolved": "17%"}}}, "atoms_in_the_cell": {"Hf": 17, "O": 70, "Si": 8, "Ta": 8}, "density_g_per_cm3": 6.946, "youngs_modulus_gpa": 103.631, "mean_coordination": 5.364, "mean_bond_length_angstrom": 1.957, "formation_energy_ev_per_atom": -3.333, "bulk_modulus_gpa": 83.655, "shear_modulus_gpa": 40.057, "failures": [], "structure_from_the_learned_potential": {"cubic_cell_side_angstrom": 11.204, "positions_angstrom": {"Hf": [[3.445, 6.181, 9.714], [9.853, 3.959, 5.473], [5.702, 4.996, 0.966], [4.326, 6.886, 6.15], [0.263, 0.498, 10.773], [8.12, 7.209, 5.703], [7.391, 2.306, 0.501], [3.669, 2.196, 4.131], [5.733, 8.558, 9.545], [6.994, 1.892, 3.533], [0.346, 6.183, 11.029], [2.392, 4.488, 6.687], [0.437, 6.93, 7.437], [5.049, 3.248, 9.251], [10.482, 3.071, 2.053], [6.457, 4.254, 5.878], [0.688, 1.424, 5.294]], "O": [[8.606, 9.358, 5.945], [7.484, 7.536, 7.517], [5.805, 9.769, 5.514], [7.111, 9.754, 8.375], [7.992, 3.032, 5.022], [4.414, 4.591, 10.656], [8.748, 0.608, 7.435], [9.161, 10.452, 2.318], [2.328, 6.522, 6.494], [4.178, 4.889, 5.82], [2.228, 2.811, 5.548], [7.324, 8.175, 4.087], [3.468, 9.658, 6.655], [5.804, 9.693, 2.765], [8.732, 8.42, 1.023], [10.916, 4.679, 9.73], [0.305, 4.886, 6.576], [4.471, 10.087, 9.28], [7.061, 6.384, 1.247], [0.536, 4.575, 1.404], [1.622, 9.534, 4.707], [9.265, 3.273, 0.312], [10.351, 7.11, 5.615], [8.298, 0.773, 10.674], [6.111, 3.597, 7.644], [7.016, 0.567, 1.671], [10.512, 0.025, 4.686], [8.192, 5.412, 8.719], [3.721, 1.802, 8.904], [7.683, 0.214, 4.582], [0.997, 8.777, 7.161], [9.976, 7.328, 8.511], [6.636, 9.622, 11.06], [9.976, 5.212, 3.734], [10.173, 8.525, 3.538], [9.364, 6.02, 11.186], [5.487, 2.959, 4.579], [6.25, 3.332, 1.925], [3.364, 10.094, 2.861], [4.197, 5.542, 2.168], [5.694, 0.363, 7.09], [0.864, 9.983, 2.185], [3.332, 4.505, 8.431], [10.897, 1.173, 9.032], [4.797, 7.269, 10.729], [4.547, 7.883, 4.422], [5.587, 1.737, 10.558], [2.313, 5.985, 0.372], [1.355, 0.129, 6.63], [1.83, 0.829, 3.672], [10.122, 10.309, 0.064], [1.476, 6.59, 9.203], [3.845, 0.61, 5.325], [8.958, 2.884, 8.62], [6.963, 3.996, 10.582], [4.952, 1.03, 3.008], [0.169, 1.652, 1.107], [7.653, 7.515, 10.041], [4.445, 11.002, 0.738], [8.604, 2.365, 2.447], [11.053, 7.014, 1.905], [10.902, 2.84, 4.063], [1.619, 6.064, 3.675], [0.25, 8.209, 11.109], [6.249, 6.271, 5.653], [10.519, 2.307, 6.629], [2.172, 0.197, 10.542], [2.735, 3.378, 2.727], [8.441, 5.234, 6.06], [4.589, 7.25, 8.163]], "Si": [[1.897, 10.424, 3.365], [1.838, 9.835, 6.323], [9.817, 1.688, 7.984], [8.43, 6.985, 8.675], [8.179, 7.062, 0.358], [4.704, 10.792, 2.282], [4.601, 10.754, 6.193], [5.826, 8.791, 4.103]], "Ta": [[7.403, 10.663, 6.877], [4.026, 0.423, 10.184], [9.14, 10.187, 4.195], [2.375, 5.109, 2.173], [9.128, 4.268, 9.89], [11.018, 6.721, 3.834], [8.039, 10.539, 0.61], [10.659, 8.931, 1.445]]}}, "structure_relaxed_by_dft": {"cubic_cell_side_angstrom": 11.168, "positions_angstrom": {"Hf": [[3.446, 6.085, 9.684], [9.785, 3.959, 5.436], [5.639, 5.028, 0.901], [4.285, 6.956, 6.13], [0.262, 0.466, 10.739], [8.093, 7.224, 5.729], [7.33, 2.304, 0.462], [3.652, 2.188, 4.082], [5.761, 8.446, 9.524], [6.949, 1.935, 3.501], [0.364, 6.178, 10.978], [2.39, 4.503, 6.617], [0.432, 6.917, 7.421], [5.006, 3.191, 9.192], [10.435, 3.069, 2.014], [6.393, 4.299, 5.839], [0.682, 1.45, 5.258]], "O": [[8.567, 9.348, 5.969], [7.461, 7.56, 7.565], [5.803, 9.693, 5.519], [7.091, 9.747, 8.43], [7.937, 3.054, 5.002], [4.298, 4.44, 10.64], [8.734, 0.609, 7.424], [9.121, 10.44, 2.324], [2.298, 6.546, 6.455], [4.172, 4.954, 5.775], [2.247, 2.817, 5.506], [7.352, 8.169, 4.069], [3.449, 9.566, 6.597], [5.824, 9.679, 2.75], [8.709, 8.375, 1.093], [10.897, 4.675, 9.661], [0.296, 4.889, 6.526], [4.443, 9.934, 9.259], [7.089, 6.302, 1.332], [0.526, 4.572, 1.358], [1.604, 9.488, 4.672], [9.232, 3.224, 0.271], [10.307, 7.125, 5.644], [8.246, 0.755, 10.62], [6.061, 3.592, 7.579], [6.994, 0.59, 1.674], [10.474, 0.04, 4.689], [8.158, 5.418, 8.699], [3.703, 1.73, 8.824], [7.635, 0.235, 4.565], [0.956, 8.781, 7.155], [9.972, 7.324, 8.553], [6.584, 9.55, 11.063], [9.928, 5.25, 3.727], [10.153, 8.52, 3.55], [9.369, 5.976, 0.03], [5.434, 2.992, 4.55], [6.185, 3.331, 1.876], [3.37, 10.058, 2.843], [4.181, 5.533, 2.18], [5.637, 0.325, 7.103], [0.863, 9.995, 2.154], [3.334, 4.475, 8.36], [10.87, 1.189, 9.014], [4.971, 6.992, 10.707], [4.542, 7.858, 4.346], [5.584, 1.683, 10.471], [2.328, 5.989, 0.364], [1.382, 0.155, 6.583], [1.826, 0.834, 3.654], [10.059, 10.267, 0.066], [1.497, 6.564, 9.17], [3.854, 0.575, 5.263], [8.912, 2.899, 8.563], [6.903, 4.001, 10.518], [4.935, 1.04, 2.975], [0.163, 1.627, 1.106], [7.674, 7.49, 10.082], [4.448, 10.952, 0.714], [8.56, 2.413, 2.431], [11.097, 7.017, 1.939], [10.858, 2.858, 4.029], [1.627, 5.97, 3.71], [0.255, 8.197, 11.074], [6.217, 6.35, 5.705], [10.491, 2.319, 6.602], [2.167, 0.146, 10.505], [2.706, 3.336, 2.665], [8.389, 5.247, 6.042], [4.552, 7.223, 8.166]], "Si": [[1.901, 10.397, 3.34], [1.811, 9.806, 6.292], [9.794, 1.702, 7.957], [8.425, 6.987, 8.7], [8.178, 7.007, 0.433], [4.708, 10.759, 2.259], [4.579, 10.689, 6.159], [5.837, 8.755, 4.072]], "Ta": [[7.369, 10.632, 6.907], [4.019, 0.35, 10.115], [9.086, 10.167, 4.198], [2.362, 5.083, 2.157], [9.11, 4.266, 9.848], [11.017, 6.726, 3.867], [7.995, 10.5, 0.618], [10.621, 8.907, 1.464]]}}, "run_times": ["melt and quench on the learned potential PET-MAD-S 1.6 (100 atoms): 4,284 s on 4 vCPUs (Intel Xeon).", "r²SCAN+rVV10 relaxation in VASP, 6 runs (99 to 103 atoms): 372 to 1,477 s each on 16 vCPUs (AMD EPYC, Intel Xeon).", "r²SCAN response to a field in VASP, 4 runs (99 to 103 atoms): 1,122 to 2,468 s each on 16 vCPUs (AMD EPYC, Intel Xeon).", "r²SCAN+rVV10 force constants in VASP, 4 runs (99 to 103 atoms): 664 to 814 s each on 16 vCPUs (AMD EPYC).", "r²SCAN+rVV10 elastic constants in VASP, 6 runs (99 to 103 atoms): 885 to 1,379 s each on 16 vCPUs (AMD EPYC, Intel Xeon).", "HSE06 levels in VASP, 4 runs (99 to 103 atoms): 115 to 305 s each on 16 vCPUs (AMD EPYC).", "r²SCAN optical spectrum in VASP, 4 runs (99 to 103 atoms): 574 to 1,220 s each on 16 vCPUs (AMD EPYC).", "melt and quench on the learned potential PET-MAD-S 1.6 (with VASP's single points, to correct its pressure), 5 runs (99 to 103 atoms): 6,460 to 14,265 s each on 4 vCPUs (AMD EPYC).", "r²SCAN response to a field in VASP (again, by damped steps, as the Born charges had missed their sum rule) (103 atoms): 3,026 s on 16 vCPUs (Intel Xeon)."]}